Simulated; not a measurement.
{"formula": "K4La3CeS8", "space_group": "R-3m", "property": "relaxed structure and formation energy", "method": {"name": "r²SCAN+rVV10", "program": "dft", "known_error": "On compounds with a large volume per atom in our tests, it missed measured formation enthalpies by 0.06 eV per atom and volumes by 1.7% on average. Its competing phases and elements may have used any of our builds. Put on one zero, their energies agreed within 0.13 meV per atom in nine of ten, but about one magnetic run in fifty ended in another state."}, "notes": ["A learned potential took the relaxation's first steps, and DFT finished it. No distortion of lower symmetry was looked for, except any that an order of spins or orbitals brings, so the crystal may be unstable against one.", "The hull is built from a list of measured and predicted phases of these elements, in the same method. Most of those were relaxed by a learned potential and then loosely by DFT, which in a few left the potential's cell as it was.", "A label such as K1 counts that element's sites, in the structure's order.", "The formation energy is relative to bcc K, double hcp La, fcc Ce and orthorhombic S₈.", "Our list of phases has no other structure of this formula, so none was compared.", "r²SCAN leaves the 4f electron of trivalent Ce at the Fermi level, which can make an insulator a metal. A partly filled 4f shell has several states in r²SCAN, and a calculation can end in one that is up to 0.1 eV per atom above the lowest.", "r²SCAN+rVV10 can choose the wrong magnetic order, or give one to a crystal that really has none.", "The moment on Ce is the spin alone, without the orbital moment, which opposes the spin and is usually larger."], "caution": "Some of these results are doubtful; see the notes after them.", "values": {"formation_energy_eV_per_atom": -2.189, "energy_above_hull_meV_per_atom": 0, "cohesive_energy_eV_per_atom": 5.02, "band_gap_eV": 0.91, "density_g_per_cm3": 3.53, "volume_Å3_per_atom": 28.49, "magnetic_order": "ferromagnetic", "kind_of_order_is_decided_in_this_method": false, "net_moment_μB_per_formula_unit": 1.0, "dimensions_of_bonding": 3, "is_polar": false, "nearest_neighbours_Å": {"Ce–S": 2.88, "La–S": 2.9, "K–S": 3.22}, "neighbours": {"K1": "6 S at 3.24 Å [KS₆ octahedron, angles 83 to 97°]", "K2": "6 S at 3.22 Å [KS₆ octahedron, angles 82 to 98°]", "La": "6 S (2 at 2.90 and 4 at 2.91 Å) [LaS₆ octahedron, angles 85 to 95°]", "Ce": "6 S at 2.88 Å [CeS₆ octahedron, angles 86 to 94°]", "S1": "3 La at 2.90 Å and 3 K at 3.22 Å", "S2": "1 Ce at 2.88 Å, 2 La at 2.91 Å and 3 K (2 at 3.22 and 1 at 3.24 Å)"}, "lowest_mixture_of_other_formulas": [{"formula": "KLaS2", "space_group": "R-3m", "share_of_atoms": 0.75, "formation_energy_eV_per_atom": -2.205, "structure_is_from": "the Materials Project"}, {"formula": "KCeS2", "space_group": "R-3m", "share_of_atoms": 0.25, "formation_energy_eV_per_atom": -2.144, "structure_is_from": "the Materials Project"}], "energy_above_that_mixture_meV_per_atom": 0}, "structure": {"cell": {"a": 8.518, "c": 21.764}, "sites": [["K", "3a", 0, 0, 0], ["K", "9e", 0.5, 0, 0], ["La", "9d", 0.5, 0, 0.5], ["Ce", "3b", 0, 0, 0.5], ["S", "6c", 0, 0, 0.2375], ["S", "18h", 0.1654, 0.8346, 0.5705]], "relaxed_in": "r²SCAN+rVV10", "before_relaxation": {"source": "a calculated one from the Alexandria database", "space_group": "R-3m", "cell": {"a": 8.564, "c": 22.086}, "sites": [["K", "3a", 0, 0, 0], ["K", "9e", 0.5, 0, 0], ["La", "9d", 0.5, 0, 0.5], ["Ce", "3b", 0, 0, 0.5], ["S", "6c", 0, 0, 0.236], ["S", "18h", 0.1651, 0.8349, 0.569]]}}, "notes_on_the_results": {"notes": ["Through its 6 S, La shares edges with 4 La and 2 Ce. Through its 6 S, Ce shares edges with 6 La. That count leaves out K.", "The magnetic order is undecided, since the lowest states are too close to rank with confidence. The spins lie 8.5 Å or more apart and hardly couple, so they would be paramagnetic at all but the lowest temperatures.", "Whether the band gap is direct is left open, since the calculated cell is nearly 4 copies of a smaller one, whose bands it folds together.", "Beside the open 4f shell of trivalent Ce, the gap in r²SCAN+rVV10 usually opens at the 4f levels, and one of this size was typically a third of HSE06's in our tests."]}, "run_times": {"relaxation_and_ground_state": ["The learned potential PET-MAD, first guess at the structure, which DFT may not use (16 atoms): 13 s on 4 vCPUs (AMD EPYC).", "r²SCAN+rVV10 single point, 2 runs (16 atoms, 3×3×3 k-mesh): 9 s (light settings) and 14 s (spin-polarised) on 4 vCPUs (AMD EPYC).", "r²SCAN+rVV10 single point, 4 runs (32 atoms, spin-polarised): from 11 s (16 k-points, light settings) to 40 s (64 k-points) on 16 vCPUs (AMD EPYC), summing to 76 s.", "r²SCAN+rVV10 relaxation (16 atoms, 50 k-points, spin-polarised, 6 steps): 76 s on 16 vCPUs (AMD EPYC).", "r²SCAN+rVV10 single point, 2 runs (16 atoms, spin-polarised): 26 s (108 k-points) and 31 s (128 k-points) on 16 vCPUs.", "r²SCAN+rVV10 single point, 2 runs (16 atoms, spin-polarised, light settings): 31 s (32 k-points) and 32 s (3×3×3 k-mesh) on 4 vCPUs (AMD EPYC).", "r²SCAN+rVV10 single point with band energies, 2 runs (16 atoms, 128 k-points, spin-polarised): 36 s (bands at 50 k-points) and 45 s (bands at 3 k-points) on 16 vCPUs.", "Together these used 84 vCPU-minutes."]}}